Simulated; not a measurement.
{"formula": "Sr3CdTa2O9", "space_group": "C2", "property": "refractive index and optical absorption", "method": {"name": "r²SCAN by independent particles, moved to HSE06's gap, without excitons, local fields, phonons or spin–orbit coupling", "program": "dft", "known_error": "In our tests on 54 crystals with direct gaps over 1.2 eV, it missed the refractive index measured below the gap by 3% on average, while Abbe numbers were about a quarter too high, and absorption near the edge was often only half the measured."}, "notes": ["The onsets share the error of HSE06's gap. In our tests on 35 oxides of early transition metals to which it gave over 4 eV, HSE06's gap was always wider than the measured one, mostly an edge of absorption, by 1.0 eV on average.", "Coordinates of k are in the reciprocal axes of the conventional cell.", "The remaining notes are on the crystal's structure and ground state.", "In a wide-gap oxide of Ti, V, Nb, Ta, Mo or W, the gap in r²SCAN is typically 0 to 15% below the measured edge of absorption, by our tests.", "With spin–orbit coupling a gap in r²SCAN is usually too narrow, so it needn't be nearer the real one than the gap without."], "caution": "Some of these results are doubtful; see the notes after them.", "structure": {"cell": {"a": 9.788, "b": 5.811, "c": 7.198, "beta": 91.05}, "sites": [["Sr", "2a", 0, 0, 0], ["Sr", "4c", 0.1596, 0.5114, 0.6707], ["Cd", "2b", 0, 0.0171, 0.5], ["Ta", "4c", 0.1729, 0.5089, 0.169], ["O", "2a", 0, 0.4484, 0], ["O", "4c", 0.0728, 0.7436, 0.301], ["O", "4c", 0.1287, 0.2842, 0.3518], ["O", "4c", 0.1555, 0.0889, 0.7207], ["O", "4c", 0.227, 0.7508, 0.9698]], "relaxed_in": "r²SCAN", "starting_structure": "a guess, made by putting other elements into another crystal's structure, and relaxing or resizing it with learned potentials"}, "values": {"refractive_index_at_long_wavelengths": 2.0, "electronic_permittivity": 3.98, "refractive_index_at_589_nm": 2.03, "refractive_index_at_589_nm_by_polarisation": {"at 13° from c": 2.02, "at 12° from a": 2.04, "along b": 2.04}, "birefringence_at_long_wavelengths": 0.02, "birefringence_at_589_nm": 0.02, "abbe_number": 36, "onset_of_direct_absorption_at_1_per_μm_eV": 5.48, "onset_above_band_gap_eV": 0.21, "onset_of_direct_absorption_at_10_per_μm_eV": 5.8, "direct_absorption_at_589_nm_per_μm": 0, "efficiency_of_an_ideal_solar_cell_0.5_μm_thick_by_direct_absorption_percent": 0.0}, "ground_state": {"method": "r²SCAN", "program": "dft", "energy_above_hull_meV_per_atom": 2, "magnetic_order": "none"}, "notes_on_the_results": {"notes": ["Every transition is moved up by 1.06 eV, which makes the least direct gap 5.47 eV, as in HSE06. The band gap in HSE06 is 5.27 eV, and without phonons nothing is absorbed between the two.", "The transition across r²SCAN's least direct gap, at a point near k = (0.33, 0, 0.42), is weak: its Kane energy 2|p|²/m is 0.08 eV, as a mean over polarisations. The first transition at that point whose mean Kane energy is 1 eV or more lies 1.16 eV higher.", "The polarisations' onsets lie close together: their spread, from where one reaches 1 per μm to where all do, is 0.02 eV.", "Up to 12 eV, the mean ε₂, smoothed by 0.1 eV, has peaks of 6.1 at 6.9 eV and 4.0 at 11.3 eV.", "Spin–orbit coupling, which is left out, narrows the least direct gap by 0.07 eV, and may move the onsets by as much."]}, "run_times": {"this_property": ["HSE06 single point with band energies (15 atoms, 36 k-points, bands at 8 k-points): 31 s on 16 vCPUs (Intel Xeon).", "r²SCAN single point with independent-particle optics (15 atoms, 84 k-points, 42-point k-mesh for the optics, 135 bands, k·p interpolation between the k-points): 1.9 min on 4 vCPUs (Intel Xeon).", "r²SCAN single point with independent-particle optics (15 atoms, 84 k-points, 1 k-point for the optics, 52 empty bands): 54 s on 4 vCPUs (Intel Xeon).", "Together these used 19 vCPU-minutes."]}}